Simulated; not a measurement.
{"material": "β-Al₀.₅Ga₁.₅O₃/β-AlIn₀.₂₅Ga₀.₇₅O₃ on β-AlGaO₃(001)", "family": "junctions of β-Ga₂O₃'s alloys", "design": {"substrate": "beta-AlGaO3", "face": "001", "first": "beta-Al0.5Ga1.5O3", "second": "beta-AlIn0.25Ga0.75O3"}, "junction": "β-Al₀.₅Ga₁.₅O₃/β-AlIn₀.₂₅Ga₀.₇₅O₃ on β-AlGaO₃(001)", "structure": "β-gallia", "substrate": "β-AlGaO₃", "face": "(001)", "method": {"program": "dft", "version": "0.2.0 for most permittivities and relaxations of superlattices", "settings": "PAW at 520 eV. Each layer is relaxed in r²SCAN as a strained bulk crystal. Its band edges are those of a dielectric-dependent hybrid, which is PBE0 with its share of exact exchange set once to the inverse of the layer's electronic permittivity in r²SCAN. r²SCAN adds the shifts from a finer k-mesh and from spin–orbit coupling. The potentials at the atoms of an r²SCAN superlattice line up the two layers, whose middles are held while the interfaces relax, and the barriers are the mean of its two interfaces'."}, "check_against_measurements": {"summary": "The barrier for electrons was compared with 10 measured junctions of β-(Al,Ga)₂O₃ on β-Ga₂O₃ (Bhuiyan et al., 2020, 2021 and 2023; Wakabayashi et al., 2018), each a valence offset from photoemission plus measured gaps, with up to 52% Al, which was rounded to eighths. Its mean error was 0.07 eV in a value and 0.12 eV in a change between two junctions, but nine of the ten come from one laboratory and are uncertain by 0.15 to 0.2 eV, and four are on (100), which isn't offered here since its calculated value depends by up to 0.2 eV on where the alloy's cell is cut. The barrier for holes, on which the type of alignment rests, failed its check, and the face's effect, alloys with In or more Al, other substrates and the gaps are unchecked.", "properties": {"barrier for electrons": {"bar": "met", "least_change_taken_as_resolved": "0.2 eV"}}, "failed": {"barrier for holes": "an error in a change of 0.133 eV, against a bar of 0.06 and 0.125 for predicting no change"}}, "warnings": "An alloy is one small ordered cell, the interfaces are undoped, and the atoms don't vibrate. Whether a layer could be grown, or would relax its strain, separate or take another structure, is untested.", "definitions": "The barrier for electrons is the second layer's conduction edge less the first's, and that for holes is the first's valence edge less the second's. Of the four methods, the last is the result, and the only one that the check against measurements speaks of. The substrate only sets the lattice in the plane. Strain is positive under tension, against a lattice that in an alloy is interpolated linearly between calculated ones.", "barriers_from_the_first_layer_into_the_second_eV": {"r²SCAN": {"electrons": 0.072, "holes": 0.007}, "HSE06": {"electrons": 0.029, "holes": 0.025}, "dielectric-dependent hybrid": {"electrons": 0.07, "holes": 0.113}, "that hybrid with spin–orbit coupling": {"electrons": 0.07, "holes": 0.113}}, "calculated_alignment": "between straddling and staggered, as one barrier is under 0.1 eV", "layers": [{"material": "β-Al₀.₅Ga₁.₅O₃", "is_an_ordered_model_of_an_alloy": true, "strains_along_the_cell_vectors_in_the_plane_percent": [-0.91, -1.1], "principal_strains_in_the_plane_percent": [-1.1, -0.91], "strain_along_the_growth_percent": 0.57, "mean_bonds_A": {"Al–O": 1.931, "Ga–O": 1.98, "Ga–O in tetrahedra": 1.838}, "electronic_permittivity_r2scan": 3.55, "share_of_exact_exchange": 0.282, "orbitals_of_the_edges_r2scan": {"valence": {"O 2p": 0.984, "Ga 4p": 0.005, "Ga 3d": 0.006}, "conduction": {"O 2s": 0.309, "O 2p": 0.047, "Al 3s": 0.072, "Ga 4s": 0.555, "Ga 4p": 0.016}}, "gap_eV": {"r²SCAN": 3.467, "HSE06": 4.6, "dielectric-dependent hybrid": 5.659, "that hybrid with spin–orbit coupling": 5.659}, "structure_before_relaxing_A": {"symbols": ["O", "O", "O", "O", "O", "O", "O", "O", "O", "O", "O", "O", "Al", "Ga", "Al", "Ga", "Ga", "Ga", "Ga", "Ga"], "cell": [[12.031, 0.0, 0.0], [0.0, 2.974, 0.0], [-1.389428, 0.0, 5.62705]], "positions": [[1.832278, 0.0, 0.618976], [7.847778, 1.487, 0.618976], [5.610293, 0.0, 1.446152], [11.625793, 1.487, 1.446152], [9.342457, 0.0, 2.459021], [3.326957, 1.487, 2.459021], [1.299115, 0.0, 3.168029], [7.314615, 1.487, 3.168029], [5.031279, 0.0, 4.180898], [-0.984221, 1.487, 4.180898], [8.809294, 0.0, 5.008075], [2.793794, 1.487, 5.008075], [7.50418, 0.0, 1.766894], [1.48868, 1.487, 1.766894], [3.137393, 0.0, 3.860156], [9.152893, 1.487, 3.860156], [10.663377, 0.0, 1.153545], [4.647877, 1.487, 1.153545], [-0.021805, 0.0, 4.473505], [5.993695, 1.487, 4.473505]]}, "structure_after_relaxing_A": {"symbols": ["O", "O", "O", "O", "O", "O", "O", "O", "O", "O", "O", "O", "Al", "Ga", "Al", "Ga", "Ga", "Ga", "Ga", "Ga"], "cell": [[12.031, 0.0, 0.0], [0.0, 2.974, 0.0], [-1.392103, 0.0, 5.624868]], "positions": [[1.887959, 0.0, 0.627967], [7.81489, 1.487, 0.657035], [5.651659, -0.0, 1.436089], [11.634934, 1.487, 1.441801], [9.28224, 0.0, 2.427054], [3.363568, 1.487, 2.508157], [1.356657, -0.0, 3.197814], [7.27533, 1.487, 3.116711], [4.987238, 0.0, 4.18878], [-0.996037, 1.487, 4.183067], [8.750939, -0.0, 4.996901], [2.824007, 1.487, 4.967833], [7.462554, 0.0, 1.771528], [1.499101, 1.487, 1.797265], [3.176344, -0.0, 3.85334], [9.139796, 1.487, 3.827603], [10.616364, -0.0, 1.136373], [4.632333, 1.487, 1.130732], [0.022533, 0.0, 4.488496], [6.006564, 1.487, 4.494136]]}}, {"material": "β-AlIn₀.₂₅Ga₀.₇₅O₃", "is_an_ordered_model_of_an_alloy": true, "strains_along_the_cell_vectors_in_the_plane_percent": [-1.49, -1.56], "principal_strains_in_the_plane_percent": [-1.56, -1.49], "strain_along_the_growth_percent": 1.22, "mean_bonds_A": {"In–O": 2.121, "Al–O": 1.936, "Ga–O in tetrahedra": 1.833, "Al–O in tetrahedra": 1.789}, "electronic_permittivity_r2scan": 3.4, "share_of_exact_exchange": 0.294, "orbitals_of_the_edges_r2scan": {"valence": {"O 2p": 0.979, "Al 3p": 0.006}, "conduction": {"O 2s": 0.286, "O 2p": 0.096, "In 5s": 0.17, "Al 3s": 0.128, "Al 3p": 0.008, "Ga 4s": 0.291, "Ga 4p": 0.016}}, "gap_eV": {"r²SCAN": 3.546, "HSE06": 4.654, "dielectric-dependent hybrid": 5.842, "that hybrid with spin–orbit coupling": 5.842}, "structure_before_relaxing_A": {"symbols": ["O", "O", "O", "O", "O", "O", "O", "O", "O", "O", "O", "O", "In", "Al", "Al", "Al", "Ga", "Ga", "Al", "Ga"], "cell": [[12.031, 0.0, 0.0], [0.0, 2.974, 0.0], [-1.353103, 0.0, 5.660882]], "positions": [[1.836274, 0.0, 0.622697], [7.851774, 1.487, 0.622697], [5.619629, 0.0, 1.454847], [11.635129, 1.487, 1.454847], [9.358331, 0.0, 2.473805], [3.342831, 1.487, 2.473805], [1.319566, 0.0, 3.187076], [7.335066, 1.487, 3.187076], [5.058269, 0.0, 4.206035], [-0.957231, 1.487, 4.206035], [8.841624, 0.0, 5.038185], [2.826124, 1.487, 5.038185], [7.515586, 0.0, 1.777517], [1.500086, 1.487, 1.777517], [3.162312, 0.0, 3.883365], [9.177812, 1.487, 3.883365], [10.670824, 0.0, 1.160481], [4.655324, 1.487, 1.160481], [0.007073, 0.0, 4.500401], [6.022573, 1.487, 4.500401]]}, "structure_after_relaxing_A": {"symbols": ["O", "O", "O", "O", "O", "O", "O", "O", "O", "O", "O", "O", "In", "Al", "Al", "Al", "Ga", "Ga", "Al", "Ga"], "cell": [[12.031, 0.0, 0.0], [0.0, 2.974, 0.0], [-1.357246, 0.0, 5.677283]], "positions": [[1.831359, -0.0, 0.644736], [7.977605, 1.487, 0.475442], [5.430504, -0.0, 1.34736], [11.713315, 1.487, 1.494412], [9.51733, 0.0, 2.629959], [3.232202, 1.487, 2.475447], [1.276603, -0.0, 3.196438], [7.42202, 1.487, 3.371072], [4.926561, -0.0, 4.137676], [-0.844475, 1.487, 4.309842], [9.018069, 0.0, 5.073098], [2.740872, 1.487, 4.918252], [7.476097, -0.0, 1.827729], [1.458487, 1.487, 1.812132], [3.082952, -0.0, 3.802085], [9.337923, 1.487, 3.979153], [10.70874, 0.0, 1.192578], [4.415701, 1.487, 1.036905], [0.072286, 0.0, 4.568821], [5.943386, 1.487, 4.479696]]}}], "superlattice": {"thicknesses_A": {"β-Al₀.₅Ga₁.₅O₃": 14.1, "β-AlIn₀.₂₅Ga₀.₇₅O₃": 14.2}, "atoms_held": [1, 4, 7, 10, 13, 16, 19, 21, 23, 25, 26, 28, 31, 34, 37, 39, 41, 44, 46, 48, 51, 53, 54, 56, 58, 60, 63, 66, 69, 72, 75, 78, 80, 82, 85, 88, 91, 93, 95, 98], "structure_before_relaxing_A": {"symbols": ["O", "O", "O", "O", "O", "O", "O", "O", "O", "O", "O", "O", "O", "O", "O", "O", "O", "O", "O", "O", "O", "O", "O", "O", "O", "O", "O", "O", "O", "O", "Al", "Al", "Al", "Ga", "Ga", "Ga", "Al", "Al", "Ga", "Ga", "Ga", "Ga", "Ga", "Ga", "Ga", "Ga", "Ga", "Ga", "Ga", "Ga", "O", "O", "O", "O", "O", "O", "O", "O", "O", "O", "O", "O", "O", "O", "O", "O", "O", "O", "O", "O", "O", "O", "O", "O", "O", "O", "O", "O", "O", "O", "In", "In", "Al", "Al", "Al", "Al", "Al", "Al", "Al", "Al", "Ga", "Ga", "Ga", "Ga", "Al", "Al", "Al", "Ga", "Ga", "Ga"], "cell": [[12.031, 0.0, 0.0], [0.0, 2.974, 0.0], [5.157628, 0.0, 28.255378]], "positions": [[1.887959, 0.0, 0.627967], [12.526856, 0.0, 6.252835], [11.134753, 0.0, 11.877703], [7.81489, 1.487, 0.657035], [6.422787, 1.487, 6.281903], [5.030684, 1.487, 11.906771], [5.651659, 0.0, 1.436089], [4.259556, 0.0, 7.060957], [2.867453, 0.0, 12.685825], [11.634934, 1.487, 1.441801], [10.242831, 1.487, 7.066669], [8.850728, 1.487, 12.691537], [9.28224, 0.0, 2.427054], [7.890137, 0.0, 8.051922], [6.498034, 0.0, 13.67679], [3.363568, 1.487, 2.508157], [1.971465, 1.487, 8.133025], [12.610362, 1.487, 13.757893], [1.356657, 0.0, 3.197814], [11.995554, 0.0, 8.822682], [7.27533, 1.487, 3.116711], [5.883227, 1.487, 8.741579], [4.987238, 0.0, 4.18878], [3.595135, 0.0, 9.813648], [11.034963, 1.487, 4.183067], [9.64286, 1.487, 9.807935], [8.750939, 0.0, 4.996901], [7.358836, 0.0, 10.621769], [2.824007, 1.487, 4.967833], [13.462904, 1.487, 10.592701], [7.462554, 0.0, 1.771528], [6.070451, 0.0, 7.396396], [4.678348, 0.0, 13.021264], [1.499101, 1.487, 1.797265], [12.137998, 1.487, 7.422133], [10.745895, 1.487, 13.047001], [3.176344, 0.0, 3.85334], [1.784241, 0.0, 9.478208], [9.139796, 1.487, 3.827603], [7.747693, 1.487, 9.452471], [10.616364, 0.0, 1.136373], [9.224261, 0.0, 6.761241], [7.832158, 0.0, 12.386109], [4.632333, 1.487, 1.130732], [3.24023, 1.487, 6.7556], [13.879127, 1.487, 12.380468], [12.053533, 0.0, 4.488496], [10.66143, 0.0, 10.113364], [6.006564, 1.487, 4.494136], [4.614461, 1.487, 10.119004], [9.703479, 0.0, 17.545547], [8.346233, 0.0, 23.22283], [3.818725, 1.487, 17.376253], [14.492479, 1.487, 23.053536], [13.302624, 0.0, 18.248171], [11.945378, 0.0, 23.925454], [7.554435, 1.487, 18.395223], [6.197189, 1.487, 24.072506], [5.35845, 0.0, 19.53077], [16.032204, 0.0, 25.208053], [11.104322, 1.487, 19.376258], [9.747076, 1.487, 25.053541], [10.505969, 0.0, 14.419966], [9.148723, 0.0, 20.097249], [7.791477, 0.0, 25.774532], [4.620386, 1.487, 14.5946], [15.29414, 1.487, 20.271883], [13.936894, 1.487, 25.949166], [14.155927, 0.0, 15.361204], [12.798681, 0.0, 21.038487], [11.441435, 0.0, 26.71577], [8.384891, 1.487, 15.53337], [7.027645, 1.487, 21.210653], [5.670399, 1.487, 26.887936], [6.216435, 0.0, 16.296626], [4.859189, 0.0, 21.973909], [15.532943, 0.0, 27.651192], [11.970238, 1.487, 16.14178], [10.612992, 1.487, 21.819063], [9.255746, 1.487, 27.496346], [15.348217, 0.0, 18.72854], [13.990971, 0.0, 24.405823], [9.330607, 1.487, 18.712943], [7.973361, 1.487, 24.390226], [12.312318, 0.0, 15.025613], [10.955072, 0.0, 20.702896], [9.597826, 0.0, 26.380179], [6.536289, 1.487, 15.202681], [5.179043, 1.487, 20.879964], [15.852797, 1.487, 26.557247], [6.54986, 0.0, 18.093389], [5.192614, 0.0, 23.770672], [12.287821, 1.487, 17.937716], [10.930575, 1.487, 23.614999], [9.301652, 0.0, 15.792349], [7.944406, 0.0, 21.469632], [6.58716, 0.0, 27.146915], [3.141752, 1.487, 15.703224], [13.815506, 1.487, 21.380507], [12.45826, 1.487, 27.05779]]}, "structure_after_relaxing_A": {"symbols": ["O", "O", "O", "O", "O", "O", "O", "O", "O", "O", "O", "O", "O", "O", "O", "O", "O", "O", "O", "O", "O", "O", "O", "O", "O", "O", "O", "O", "O", "O", "Al", "Al", "Al", "Ga", "Ga", "Ga", "Al", "Al", "Ga", "Ga", "Ga", "Ga", "Ga", "Ga", "Ga", "Ga", "Ga", "Ga", "Ga", "Ga", "O", "O", "O", "O", "O", "O", "O", "O", "O", "O", "O", "O", "O", "O", "O", "O", "O", "O", "O", "O", "O", "O", "O", "O", "O", "O", "O", "O", "O", "O", "In", "In", "Al", "Al", "Al", "Al", "Al", "Al", "Al", "Al", "Ga", "Ga", "Ga", "Ga", "Al", "Al", "Al", "Ga", "Ga", "Ga"], "cell": [[12.031, 0.0, 0.0], [0.0, 2.974, 0.0], [5.157628, 0.0, 28.255378]], "positions": [[1.850152, -0.0, 0.549626], [12.526856, 0.0, 6.252835], [11.106903, -0.0, 11.898132], [7.794499, 1.487, 0.664306], [6.422787, 1.487, 6.281903], [5.07237, 1.487, 11.931342], [5.646209, 0.0, 1.39721], [4.259556, 0.0, 7.060957], [2.906591, -0.0, 12.730794], [11.638538, 1.487, 1.506413], [10.242831, 1.487, 7.066669], [8.828109, 1.487, 12.677959], [9.276516, -0.0, 2.421296], [7.890137, 0.0, 8.051922], [6.557989, -0.0, 13.771044], [3.357635, 1.487, 2.479347], [1.971465, 1.487, 8.133025], [12.592859, 1.487, 13.74233], [1.360882, -0.0, 3.188145], [11.995554, 0.0, 8.822682], [7.269705, 1.487, 3.115458], [5.883227, 1.487, 8.741579], [4.985593, -0.0, 4.172918], [3.595135, 0.0, 9.813648], [11.028596, 1.487, 4.203963], [9.64286, 1.487, 9.807935], [8.750939, 0.0, 4.996901], [7.347849, -0.0, 10.624264], [2.824007, 1.487, 4.967833], [13.477514, 1.487, 10.607506], [7.453778, 0.0, 1.786332], [6.070451, 0.0, 7.396396], [4.744469, -0.0, 13.070263], [1.50605, 1.487, 1.74956], [12.137998, 1.487, 7.422133], [10.701158, 1.487, 13.071783], [3.163946, -0.0, 3.845018], [1.784241, 0.0, 9.478208], [9.144763, 1.487, 3.828597], [7.747693, 1.487, 9.452471], [10.642945, -0.0, 1.154527], [9.224261, 0.0, 6.761241], [7.814104, -0.0, 12.395378], [4.619231, 1.487, 1.100561], [3.24023, 1.487, 6.7556], [13.903679, 1.487, 12.393803], [12.053533, 0.0, 4.488496], [10.659541, -0.0, 10.126541], [6.006564, 1.487, 4.494136], [4.623119, 1.487, 10.135954], [9.674781, -0.0, 17.533058], [8.346233, 0.0, 23.22283], [3.862169, 1.487, 17.369559], [14.492479, 1.487, 23.053536], [13.302624, 0.0, 18.248171], [11.942316, 0.0, 23.909939], [7.554435, 1.487, 18.395223], [6.20522, 1.487, 24.088457], [5.35845, 0.0, 19.53077], [16.014892, -0.0, 25.191018], [11.104322, 1.487, 19.376258], [9.762408, 1.487, 25.071994], [10.532463, -0.0, 14.487728], [9.148723, 0.0, 20.097249], [7.820228, -0.0, 25.794316], [4.602836, 1.487, 14.415035], [15.29414, 1.487, 20.271883], [13.925653, 1.487, 25.977114], [14.208653, -0.0, 15.42869], [12.798681, 0.0, 21.038487], [11.499395, -0.0, 26.725457], [8.331208, 1.487, 15.474574], [7.027645, 1.487, 21.210653], [5.634172, 1.487, 26.856699], [6.174554, -0.0, 16.256559], [4.859189, 0.0, 21.973909], [15.484301, -0.0, 27.622187], [11.999962, 1.487, 16.158111], [10.612992, 1.487, 21.819063], [9.362382, 1.487, 27.560246], [15.348217, 0.0, 18.72854], [13.967003, -0.0, 24.414278], [9.330607, 1.487, 18.712943], [7.994045, 1.487, 24.396962], [12.380528, -0.0, 15.068456], [10.955072, 0.0, 20.702896], [9.645848, -0.0, 26.425988], [6.455297, 1.487, 15.138128], [5.179043, 1.487, 20.879964], [15.8199, 1.487, 26.527426], [6.536578, -0.0, 18.069503], [5.192614, 0.0, 23.770672], [12.299169, 1.487, 17.946448], [10.930575, 1.487, 23.614999], [9.253687, -0.0, 15.789576], [7.944406, 0.0, 21.469632], [6.55833, -0.0, 27.085536], [3.223089, 1.487, 15.664525], [13.815506, 1.487, 21.380507], [12.484968, 1.487, 27.15969]]}}, "run_times": ["r²SCAN relaxation of a strained layer in the DFT code, 2 runs (20 atoms): 27 to 30 s each on 16 vCPUs (AMD EPYC, Intel Xeon).", "r²SCAN bands and permittivity of a strained layer in the DFT code, 2 runs (20 atoms): 71 to 81 s each on 16 vCPUs (AMD EPYC).", "r²SCAN, HSE06, dielectric-dependent hybrid and spin–orbit levels of a strained layer in the DFT code, 2 runs (20 atoms): 67 to 96 s each on 16 vCPUs (AMD EPYC).", "r²SCAN relaxation of the superlattice (100 atoms): 130 s on 16 vCPUs (Intel Xeon)."]}